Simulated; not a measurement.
{"formula": "Fr2SiS4", "space_group": "C2/m", "property": "refractive index and optical absorption", "method": {"name": "r²SCAN+rVV10 by independent particles, moved to HSE06's gap, without excitons, local fields, phonons or spin–orbit coupling", "program": "dft", "known_error": "In our tests on 54 crystals with direct gaps over 1.2 eV, it missed the refractive index measured below the gap by 3% on average, while Abbe numbers were about a quarter too high, and absorption near the edge was often only half the measured."}, "notes": ["Local fields, which are strong in a molecule or a molecular ion, would lower the index most along its bonds, and can halve the birefringence.", "The onsets share the error of HSE06's gap. In our tests on 150 semiconductors to which it gave 1 to 4 eV, HSE06 missed the measured gap by 0.3 eV on average, and was up to about 1 eV too narrow in ionic ones.", "Coordinates of k are in the reciprocal axes of the conventional cell.", "The remaining notes are on the crystal's structure and ground state.", "Nearly all the compounds of Fr from which the hull is built are copies of like elements' compounds, so a missing competing phase is likelier than usual.", "The gap in r²SCAN+rVV10 is typically 20 to 30% too narrow, by our tests."], "values": {"refractive_index_at_long_wavelengths": 1.99, "electronic_permittivity": 3.97, "refractive_index_at_589_nm": 2.06, "refractive_index_at_589_nm_by_polarisation": {"along b": 1.95, "at 11° from c": 1.99, "at 22° from a": 2.22}, "birefringence_at_long_wavelengths": 0.228, "birefringence_at_589_nm": 0.268, "abbe_number": 21, "onset_of_direct_absorption_at_1_per_μm_eV": 4.05, "onset_above_band_gap_eV": 0.31, "onset_of_direct_absorption_at_10_per_μm_eV": 4.22, "direct_absorption_at_589_nm_per_μm": 0, "efficiency_of_an_ideal_solar_cell_0.5_μm_thick_by_direct_absorption_percent": 0.1}, "structure": {"cell": {"a": 14.729, "b": 7.385, "c": 9.85, "beta": 122.51}, "sites": [["Fr", "4i", 0.0818, 0, 0.3485], ["Fr", "4i", 0.3363, 0, 0.2187], ["Si", "4i", 0.3472, 0, 0.8049], ["S", "4i", 0.1959, 0, 0.7716], ["S", "4i", 0.3741, 0, 0.6207], ["S", "8j", 0.0808, 0.2657, 0.0339]], "relaxed_in": "r²SCAN+rVV10", "starting_structure": "a guess, made by putting other elements into another crystal's structure, with its cell estimated from like compounds, by learned potentials and a fit to DFT's volumes"}, "ground_state": {"method": "r²SCAN+rVV10", "program": "dft", "energy_above_hull_meV_per_atom": 0, "magnetic_order": "none"}, "notes_on_the_results": {"notes": ["Every transition is moved up by 0.79 eV, which makes the least direct gap 3.75 eV, as in HSE06. That is also its band gap, to within 0.02 eV.", "The transition across r²SCAN+rVV10's least direct gap, at the zone-boundary point k = (1, 0, −0.5), is weak: its Kane energy 2|p|²/m is 0.03 eV, as a mean over polarisations. The first transition at that point whose mean Kane energy is 1 eV or more lies 0.67 eV higher.", "Some polarisation reaches 1 per μm at 3.84 eV, and at 4.18 eV all of them do, a spread of 0.34 eV. The first polarisation lies along b and the last along b, 0° apart. In between, the strongest absorption falls back to 1.1 per μm, at 4.04 eV.", "Up to 11 eV, the mean ε₂, smoothed by 0.1 eV, has 5 peaks, of which the lowest in energy and the most prominent are 2.8 at 4.8 eV, 4.7 at 6.4 eV, 5.9 at 8.2 eV and 6.1 at 9.1 eV."]}, "run_times": {"this_property": ["HSE06 single point with band energies (14 atoms, 3×3×3 k-mesh, bands at 6 k-points): 26 s on 32 vCPUs (Intel Xeon).", "r²SCAN+rVV10 single point with independent-particle optics, 2 runs (14 atoms, 45 k-points): 92 s (1 k-point for the optics, 33 empty bands) and 13 min (79 empty bands, k·p interpolation between the k-points) on 4 vCPUs (Intel Xeon).", "Together these used 71 vCPU-minutes."]}}